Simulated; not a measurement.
{"formula": "VWIrPt", "space_group": "Pmmm", "property": "Bader charges", "method": {"name": "r²SCAN, with Bader's analysis of the density", "program": "our DFT code", "known_error": "In our tests on over 100 crystals, our DFT code's and VASP's mean charges of an element differed by 0.01 e in the median, and by about 0.3 e at most, in perchlorates, where our DFT code's match a calculation with all the electrons."}, "notes": ["A Bader charge is not an oxidation state: in a salt it's usually smaller, and in an alloy it also counts how the atoms share the space.", "Our own script averages the atoms' charges, and gives any maximum of the density on a bond between two like atoms of a non-metal or metalloid to those atoms.", "Electrons between the atoms, as in an electride, count as an atom's unless the density has a maximum there.", "The values leave out spin–orbit coupling."], "values": {"mean_charges_e": {"V": 1.18, "W": 0.8, "Ir": -0.92, "Pt": -1.05}, "mean_basin_volumes_Å3": {"V": 9.1, "W": 13.9, "Ir": 17.3, "Pt": 17.4}}, "structure": {"cell": {"a": 3.818, "b": 3.867, "c": 3.907}, "sites": [["V", "1a", 0, 0, 0], ["W", "1f", 0.5, 0.5, 0], ["Ir", "1g", 0, 0.5, 0.5], ["Pt", "1d", 0.5, 0, 0.5]], "relaxed_in": "r²SCAN", "starting_structure": "a calculated one from the Alexandria database"}, "ground_state": {"method": "r²SCAN", "program": "our DFT code", "energy_above_hull_meV_per_atom": 61, "magnetic_order": "none"}, "run_times": {"this_property": ["Our DFT code, r²SCAN single point with Bader charges (4 atoms, 3,456 k-points): 33 s on 4 vCPUs (AMD EPYC)."]}}